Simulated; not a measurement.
{"formula": "NbSe2Cl2", "space_group": "P-1", "property": "orbital make-up of the electronic states", "method": {"name": "r²SCAN+rVV10, with Löwdin's projections of the states", "program": "our DFT code", "known_error": "In our tests on 61 crystals, our DFT code and VASP agreed within 0.05 eV on a centre and 1 point on a share nine times in ten, but another choice of orbitals often changes a share by 10 to 60% of itself, and typically moves a centre by 0.1 eV, or by 0.3 for an early metal's d and 0.7 for a metal's p."}, "notes": ["Our DFT code projects the states on free atoms' orbitals, made orthogonal by Löwdin's method, and our own script averages over energy, so counts and shares are approximate.", "A shell's centre is the mean energy of the middle 80% of its filled states, over all its element's atoms, and its marks are the means around their 10% and 90% points. Its count includes its share of the bonds, so a formally empty shell has one too.", "Energies are from the valence-band top, and states are counted down to −17 eV. A shell may have gaps between its marks, so its centre is a mean and needn't be a level. Weight in a distant band can pull a mark far out, and the centre too.", "The shares of the highest filled and the lowest empty state are means over any states that are degenerate with them. Those within 0.3 eV can differ, since a flatter band nearby can outweigh that state.", "The rest of the states lies in shells that aren't named, such as most elements' outer s, or in no orbital, as between the atoms. Most metals' empty p shells aren't projected on, so their neighbours' counts and shares take in part of that weight.", "These states are calculated without spin–orbit coupling, which would split Se 4p.", "The remaining notes are on the crystal's structure and ground state.", "The gap in r²SCAN+rVV10 is typically 20 to 30% too narrow, by our tests."], "values": {"filled_shells": {"Nb 4d": {"electrons_per_atom": 3.9, "centre_eV": null, "lower_mark_eV": null, "upper_mark_eV": -0.2}, "Se 4p": {"electrons_per_atom": 4.0, "centre_eV": -3.57, "lower_mark_eV": -6.6, "upper_mark_eV": -1.2}, "Cl 3p": {"electrons_per_atom": 5.4, "centre_eV": -3.69, "lower_mark_eV": -5.4, "upper_mark_eV": -2.0}}, "shares_within_0.3_eV_of_the_valence_band_top_percent": {"Nb 4d": 71, "Cl 3p": 14, "Se 4p": 13, "the rest": 3}, "shares_within_0.3_eV_of_the_conduction_band_bottom_percent": {"Se 4p": 70, "Nb 4d": 22, "Cl 3p": 2, "the rest": 7}, "shares_of_the_highest_filled_state_percent": {"Nb 4d": 70, "Se 4p": 15, "Cl 3p": 13, "the rest": 2}, "shares_of_the_lowest_empty_state_percent": {"Se 4p": 62, "Nb 4d": 30, "Cl 3p": 1, "the rest": 7}}, "structure": {"cell": {"a": 6.346, "b": 6.54, "c": 7.294, "alpha": 66.94, "beta": 68.6, "gamma": 60.99}, "sites": [["Nb", "2i", 0.128, 0.2427, -0.0001], ["Se", "2i", 0.0837, 0.6048, 0.6672], ["Se", "2i", 0.2684, 0.4539, 0.1455], ["Cl", "2i", 0.1594, 0.9871, 0.7836], ["Cl", "2i", 0.4229, 0.8534, 0.2175]], "relaxed_in": "r²SCAN+rVV10", "starting_structure": "a measured one from the Crystallography Open Database"}, "ground_state": {"method": "r²SCAN+rVV10", "program": "our DFT code", "energy_above_hull_meV_per_atom": 0, "magnetic_order": "none"}, "notes_on_the_results": {"notes": ["Part of Nb 4d lies far down, among the s bands, which pull its lower mark down to −9.6 eV, and can pull its centre too, which comes out at −3.10 eV, so neither is given as a value."]}, "run_times": {"this_property": ["Our DFT code, r²SCAN+rVV10 single point with density of states (10 atoms, 100 k-points, 900-point k-mesh for the density of states): 37 s on 16 vCPUs (AMD EPYC)."]}}